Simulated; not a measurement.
{"formula": "SbAsTeSe2", "space_group": "R3m", "property": "point defect", "of": {"defect": "Te vacancy"}, "method": {"name": "r²SCAN+rVV10 supercell at one k-point, searched from several starting structures in PBEsol, corrected for its size, and set against HSE06's band edges", "program": "VASP 6.6.1, with our DFT code for the band edges and the permittivity, and pydefect 0.10.1 for the correction", "known_error": "Seven anion vacancies' levels were 0.6 eV from measured ones on average; formation energies were 0.5 eV off for Schottky and Frenkel pairs, nearly all in halides, and a like calculation of neutral oxygen vacancies was 0.8 eV off."}, "notes": ["The remaining notes are on the crystal's structure and ground state.", "The ground state's two gaps alone don't show whether spin–orbit coupling has inverted the bands.", "Without spin–orbit coupling, a narrow gap in r²SCAN+rVV10 of a compound of Sb, Te, Hg or Tl can be too wide as well as too narrow.", "With spin–orbit coupling a gap in r²SCAN+rVV10 is usually too narrow, unless the bands are inverted, so it needn't be nearer the real one than the gap without."], "caution": "Some of these results are doubtful; see the notes after them.", "structure": {"cell": {"a": 3.994, "c": 29.117}, "sites": [["Sb", "3a", 0, 0, 0], ["As", "3a", 0, 0, 0.2115], ["Te", "3a", 0, 0, 0.8235], ["Se", "3a", 0, 0, 0.3875], ["Se", "3a", 0, 0, 0.6035]], "relaxed_in": "r²SCAN+rVV10", "starting_structure": "a calculated one, made by putting other elements into a structure from the Materials Project or the Crystallography Open Database and relaxing it with the learned potential PET-OMat"}, "values": {"host_band_gap_eV": 0.48, "stable_charges": [2, 0], "further_charges_may_be_stable": true, "transition_levels": [{"charges": "+2/0", "above_valence_band_eV": 0.4, "below_conduction_band_eV": 0.08}], "formation_energy_with_fermi_level_at_valence_band_top_eV": {"+2": 0.71, "0": 1.51}, "formation_energy_with_fermi_level_in_mid_gap_eV": 1.19, "growth_for_these_energies": {"favours_the_defect": "most", "chemical_potentials_from_elements_at_0_K_eV": {"Te": -0.01}, "in_equilibrium_with": ["the phases into which the crystal would decompose, in its place", "elemental As", "solid As₂Te₃ from the Materials Project"]}, "opposite_growth": {"chemical_potentials_from_elements_at_0_K_eV": {"Te": 0.0}, "in_equilibrium_with": ["the phases into which the crystal would decompose, in its place", "elemental Te"], "adds_to_formation_energy_eV": 0.01}}, "ground_state": {"method": "r²SCAN+rVV10", "program": "our DFT code", "energy_above_hull_meV_per_atom": 6, "magnetic_order": "none"}, "notes_on_the_results": {"notes": ["Charges from +2 to 0 were calculated, in a supercell of 50 atoms whose images lie 10.6 Å apart. There, at one mean-value k-point, away from Γ, VASP relaxed seven defect structures with PBEsol, and then, with r²SCAN+rVV10, the best at each charge that the defect held. A relaxation stops, often at its first step in the second functional, once it is predicted to gain under 4 meV more in the first or 8 meV in the second, and that gain is counted. One that runs out of steps may have up to 50 meV left. The size correction (after Kumagai and Oba) uses a static permittivity of 20 to over 200 by axis, from our DFT code's perturbation theory with r²SCAN. That functional gives this crystal a direct gap of only 0.30 eV, so the permittivity is a rough one, from a coarse k-mesh that avoids the points of high symmetry.", "Aligned by the mean electrostatic potential, HSE06's valence-band top lies 0.11 eV below r²SCAN+rVV10's, and its conduction-band bottom 0.10 eV above r²SCAN+rVV10's, whose gap is 0.27 eV with the supercell's settings. These values leave out spin–orbit coupling, which narrows the ground state's gap by 0.13 eV. Unless it is said below, a deep level stays put while those edges move, so its depth changes by that edge's shift.", "The level (+2/0) takes more than one electron at once, but there the charge +1 lies 0.08 eV higher by a hydrogen-like estimate, so near that a negative U isn't shown.", "At a charge of +2, its 3 nearest As (at first 2.80 Å away) move about 0.3 Å outwards. At a charge of 0, its 3 nearest As (at first 2.80 Å away) move by up to 0.3 Å outwards and 0.4 Å inwards.", "These energies put the crystal 6 meV per atom above its competing phases of other formulas, which is within the functional's error, so it is taken as level with them, which narrows the chemical potentials' range or fixes them.", "No run was made at a negative charge, since the search stops where PBEsol shows no level of the defect's own for more electrons, so such a state isn't ruled out."]}, "run_times": {"this_property": ["Our DFT code, r²SCAN single point, 2 runs (5 atoms): 6 s (100 k-points) and 8 s (392 k-points) on 4 vCPUs (AMD EPYC).", "Our DFT code, r²SCAN single point with band energies, 3 runs (5 atoms, 200 k-points): from 6 s (bands at 3 k-points) to 18 s (bands at 104 k-points) on 4 vCPUs (AMD EPYC), summing to 32 s.", "Our DFT code, HSE06 single point with band energies (5 atoms, 121 k-points, bands at 6 k-points): 71 s on 16 vCPUs (Intel Xeon).", "Our DFT code, r²SCAN single point with band energies (5 atoms, 169 k-points, bands at 4 k-points): 5 s on 4 vCPUs (AMD EPYC 9R45).", "Our DFT code, r²SCAN DFPT permittivity and Born charges with their ground state (5 atoms, 100 k-points): 3.9 min on 4 vCPUs (AMD EPYC 9R45).", "Our DFT code, r²SCAN DFPT Γ-point phonons with their ground state (5 atoms, 100 k-points): 17 min on 4 vCPUs (Intel Xeon Platinum 8375C).", "pydefect, finite-size charge corrections, 5 runs: 2 to 3 s each on 4 vCPUs (AMD EPYC), summing to 12 s.", "Its runs, timed or not, include those on the perfect crystal, and any on an element, but not those behind its hull of competing phases."]}}